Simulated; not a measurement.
{"material": "amorphous SiO₂/largely crystalline HfO₂ with an oxide layer of 75% Li and 25% Ta", "family": "dipole layers between amorphous silica and largely crystalline hafnia", "design": {"dopant": "Ta", "codopant": "Li", "share": 75}, "added_cations_1e14_per_cm2": {"Li": 5.44, "Ta": 1.81}, "method": "Learned potentials made this structure. NEP89 quenched the two films, and PET-MAD relaxed them, and then, with every mass set to 25 u, melted the middle of the stack at 5000 K, held it at 3200 K for 4.5 ps, cooled it to 1400 K in 9 ps and then to 100 K, and relaxed it. r²SCAN at 500 eV (PAW, Γ point, dipole correction) then relaxed it for up to 12 steps, towards 0.12 eV/Å. Atoms tagged 0 stayed where the potentials put them, and those tagged 2 moved as one body. The undoped stacks' and crystalline oxides' values were calculated beforehand in the DFT code, with the same PAW files. A threshold shift is the vacuum step of a blank, which is the same stack with a layer of HfO₂, less this stack's.", "check_against_measurements": "This method missed its check: for six elements, differences between mean shifts were 0.32 V off, where 0.25 was allowed and predicting no change gives 0.44. That supports a large change's direction, and not its size. The other quantities are unchecked. No measured shift was compared for Li.", "limits": "There is no silicon channel, gate metal or fixed charge, and the layer was put at the interface by hand. The potentials have no explicit long-range electrostatics. PET-MAD's energies favour large dipoles more than r²SCAN's do, so it probably exaggerates differences between layers. The slab's free faces can set its gap. The melt's height is fixed by an assumed volume for each oxide, which the added thickness mostly repeats.", "note": "This is one small glass. Its step scatters from glass to glass by 0.6 to 1.2 V, depending on the layer, so only the mean of many is a prediction. A state's shares are as the DFT code divides it among the atoms, and another division would give other shares.", "zero_of_the_shifts": "The blank only adds HfO₂ to HfO₂, which should shift nothing, yet its vacuum step lies 0.26 ± 0.05 V from that of the stack with no layer, for an unknown cause. So the zero of these shifts is unsure by about that much, and those from the blank were mostly more negative than the measured ones.", "threshold_shift_of_all_cells_V": {"mean": -0.899, "standard_error": 0.077, "cells": 127, "mean_from_the_stack_with_no_layer": -0.644}, "r2SCAN": {"vacuum_step_hafnia_less_silica_eV": 0.811, "slab_gap_eV": 3.532, "highest_filled_state_shares": {"O": 0.96, "Si": 0.0, "Hf": 0.04, "Li": 0.0, "Ta": 0.0}, "lowest_empty_state_shares": {"O": 0.65, "Si": 0.15, "Hf": 0.12, "Li": 0.03, "Ta": 0.06}, "threshold_shift_V": -1.762, "largest_force_left_eV_per_angstrom": 0.099, "dopants": {"Li": {"effective_coordination_number": 3.12, "oxygen_bond_angstrom": 1.998, "share_of_its_oxygens_on_Si": 0.47, "share_of_its_oxygens_on_Hf": 0.58}, "Ta": {"effective_coordination_number": 4.53, "oxygen_bond_angstrom": 1.903, "share_of_its_oxygens_on_Si": 0.4, "share_of_its_oxygens_on_Hf": 0.5}}, "Si_O_Si_bridges": 44, "oxygens_on_one_Si": 9, "O_O_bonds": 0}, "structure_from_the_learned_potentials": {"cell_angstrom": [10.5, 10.5, 28.0], "elements": "O O O O Si O O Si O O O Si O O Si O O Si O O O O O O O O O O Si O Si O Si O O Si O Si O O O O Si O Si O O Si O O Si Si Si O O Si O O O O O Si Si O Si Si O Si Si Si O O O O O O O O O O Hf Hf Hf Hf Hf O Hf O O Hf Hf O O O O O O O O Hf O O O Hf Hf O Hf O O Hf Hf O Hf O O Hf O O O O O O Hf O O Hf Hf Hf O O Hf Hf Hf O Hf O O O O O O O O O O O Li O Li Ta Li O O Li O O Li Ta O Li", "tags": "0100001010110000100011001011011001110111011010101010100011111110001101102121212122212111221212222211221212211112222121111221121121112222111112211111111111111111", "positions_angstrom": [[1.927, 1.31, 7.707], [6.754, 9.221, 11.819], [3.949, 4.829, 5.936], [0.362, 1.265, 5.586], [1.901, 1.433, 6.075], [4.692, 8.739, 5.452], [2.823, 4.873, 13.58], [2.369, 4.428, 6.066], [9.536, 3.14, 11.268], [0.579, 6.617, 7.51], [1.193, 6.828, 12.744], [2.239, 5.68, 12.314], [9.398, 4.539, 7.287], [5.057, 4.369, 8.137], [8.849, 8.543, 6.132], [2.846, 0.21, 5.56], [8.741, 0.31, 12.571], [0.757, 1.27, 8.824], [10.086, 7.746, 5.411], [2.122, 8.178, 5.931], [7.28, 1.016, 10.513], [6.429, 6.822, 12.154], [7.41, 8.107, 5.499], [7.438, 3.297, 8.512], [5.326, 2.664, 9.961], [5.612, 6.641, 6.746], [4.853, 7.98, 9.698], [2.554, 8.7, 10.523], [5.364, 5.053, 6.706], [8.506, 5.333, 12.053], [5.913, 2.277, 13.129], [6.166, 9.104, 7.57], [8.04, 3.655, 7.035], [1.465, 4.52, 11.487], [10.42, 5.028, 9.578], [9.067, 8.165, 9.334], [9.86, 1.13, 8.019], [8.668, 3.792, 12.556], [5.216, 1.224, 12.058], [0.852, 2.629, 9.651], [2.357, 2.89, 5.513], [9.536, 3.618, 13.86], [5.942, 8.167, 12.998], [6.804, 4.389, 6.225], [0.36, 3.834, 10.586], [1.598, 4.3, 7.522], [4.426, 8.611, 12.34], [5.981, 8.136, 6.262], [8.689, 9.568, 10.056], [1.528, 5.65, 5.312], [5.66, 1.194, 10.503], [9.491, 1.085, 6.432], [6.077, 3.889, 9.272], [8.904, 10.156, 5.98], [3.611, 9.394, 7.758], [0.962, 7.053, 5.993], [4.8, 3.356, 13.55], [0.131, 8.032, 9.782], [8.162, 7.007, 10.004], [0.884, 0.088, 9.885], [6.535, 5.018, 10.288], [7.898, 10.193, 11.334], [3.849, 7.875, 10.997], [8.875, 8.168, 7.706], [4.966, 9.235, 8.649], [0.256, 5.11, 8.025], [3.405, 6.352, 11.375], [7.414, 6.101, 11.127], [3.306, 9.262, 6.159], [1.019, 9.127, 10.581], [5.032, 0.078, 9.555], [8.444, 2.309, 6.212], [2.495, 6.47, 22.626], [1.286, 0.287, 16.711], [2.491, 1.221, 22.629], [5.866, 5.015, 19.025], [5.993, 8.91, 22.685], [7.912, 6.956, 16.382], [4.24, 1.261, 20.675], [0.615, 9.394, 12.126], [9.494, 5.099, 21.155], [4.243, 2.514, 22.259], [0.744, 7.763, 22.257], [10.167, 3.18, 15.791], [7.742, 7.763, 22.257], [9.688, 9.1, 14.517], [0.813, 1.102, 18.536], [0.23, 8.252, 17.791], [7.742, 1.263, 20.674], [0.743, 2.513, 22.258], [6.768, 2.314, 16.185], [2.494, 8.911, 22.689], [8.99, 5.629, 18.429], [0.745, 3.984, 20.869], [0.739, 1.262, 20.673], [2.494, 3.662, 22.687], [9.492, 6.467, 22.627], [7.74, 6.513, 20.672], [2.193, 9.27, 14.54], [8.2, 10.42, 14.586], [5.991, 6.47, 22.627], [9.493, 3.659, 22.68], [10.404, 2.635, 17.708], [2.496, 10.349, 21.16], [6.181, 7.909, 16.047], [5.993, 1.221, 22.629], [5.993, 5.1, 21.156], [7.203, 3.082, 12.514], [4.867, 2.426, 16.675], [9.892, 6.694, 16.977], [4.245, 9.387, 18.577], [7.743, 9.236, 20.869], [5.993, 10.35, 21.159], [9.494, 8.907, 22.68], [5.994, 3.661, 22.684], [7.719, 0.192, 18.385], [4.241, 6.511, 20.67], [3.899, 10.032, 16.732], [0.121, 4.982, 16.344], [9.586, 0.029, 19.008], [1.695, 2.793, 15.326], [4.243, 3.984, 20.87], [4.243, 7.762, 22.257], [7.339, 9.883, 16.549], [8.801, 1.536, 15.581], [7.744, 2.514, 22.258], [4.246, 6.17, 18.424], [7.22, 5.327, 17.6], [4.243, 9.234, 20.87], [2.433, 10.195, 19.062], [1.773, 8.819, 16.737], [3.156, 1.415, 16.446], [9.495, 10.349, 21.157], [0.747, 9.236, 20.87], [2.494, 5.099, 21.157], [7.743, 3.986, 20.868], [5.879, 10.419, 19.088], [7.65, 4.052, 16.16], [5.37, 5.957, 16.642], [2.5, 2.257, 18.16], [7.399, 2.009, 17.985], [9.493, 1.217, 22.63], [0.742, 6.51, 20.672], [1.758, 2.031, 12.486], [3.06, 7.754, 17.885], [3.56, 1.257, 14.426], [8.523, 2.165, 9.722], [5.268, 7.257, 14.331], [4.012, 2.755, 19.222], [0.781, 8.344, 13.851], [1.422, 3.972, 18.15], [6.721, 9.019, 14.244], [6.505, 1.359, 14.333], [3.596, 10.1, 13.511], [5.615, 7.972, 18.065], [2.762, 5.038, 18.936], [0.232, 0.852, 12.27], [2.771, 2.827, 13.723], [0.887, 7.353, 15.515], [4.673, 5.455, 14.326]]}, "structure_after_r2SCAN": {"cell_angstrom": [10.5, 10.5, 28.0], "elements": "O O O O Si O O Si O O O Si O O Si O O Si O O O O O O O O O O Si O Si O Si O O Si O Si O O O O Si O Si O O Si O O Si Si Si O O Si O O O O O Si Si O Si Si O Si Si Si O O O O O O O O O O Hf Hf Hf Hf Hf O Hf O O Hf Hf O O O O O O O O Hf O O O Hf Hf O Hf O O Hf Hf O Hf O O Hf O O O O O O Hf O O Hf Hf Hf O O Hf Hf Hf O Hf O O O O O O O O O O O Li O Li Ta Li O O Li O O Li Ta O Li", "tags": "0100001010110000100011001011011001110111011010101010100011111110001101102121212122212111221212222211221212211112222121111221121121112222111112211111111111111111", "positions_angstrom": [[1.927, 1.31, 7.707], [6.723, 9.234, 11.792], [3.949, 4.829, 5.936], [0.362, 1.265, 5.586], [1.901, 1.433, 6.075], [4.692, 8.739, 5.452], [2.836, 4.838, 13.558], [2.369, 4.428, 6.066], [9.551, 3.144, 11.279], [0.579, 6.617, 7.51], [1.216, 6.799, 12.689], [2.278, 5.655, 12.291], [9.398, 4.539, 7.287], [5.057, 4.369, 8.137], [8.849, 8.543, 6.132], [2.846, 0.21, 5.56], [8.734, 0.3, 12.558], [0.757, 1.27, 8.824], [10.086, 7.746, 5.411], [2.122, 8.178, 5.931], [7.288, 1.005, 10.485], [6.453, 6.815, 12.093], [7.41, 8.107, 5.499], [7.438, 3.297, 8.512], [5.321, 2.646, 9.945], [5.612, 6.641, 6.746], [4.869, 7.965, 9.676], [2.589, 8.678, 10.503], [5.364, 5.053, 6.706], [8.517, 5.315, 12.05], [5.925, 2.248, 13.154], [6.166, 9.104, 7.57], [8.04, 3.655, 7.035], [1.528, 4.514, 11.416], [10.414, 5.015, 9.573], [9.085, 8.156, 9.338], [9.86, 1.13, 8.019], [8.686, 3.779, 12.574], [5.24, 1.218, 12.055], [0.836, 2.629, 9.635], [2.357, 2.89, 5.513], [9.56, 3.633, 13.876], [5.992, 8.121, 12.991], [6.804, 4.389, 6.225], [0.374, 3.829, 10.59], [1.598, 4.3, 7.522], [4.462, 8.568, 12.338], [5.981, 8.136, 6.262], [8.685, 9.546, 10.056], [1.528, 5.65, 5.312], [5.672, 1.182, 10.503], [9.491, 1.085, 6.432], [6.072, 3.873, 9.272], [8.904, 10.156, 5.98], [3.611, 9.394, 7.758], [0.962, 7.053, 5.993], [4.828, 3.336, 13.577], [0.152, 8.033, 9.762], [8.2, 6.964, 9.973], [0.918, 0.064, 9.841], [6.548, 4.994, 10.279], [7.894, 10.185, 11.332], [3.881, 7.85, 10.992], [8.875, 8.168, 7.706], [4.966, 9.235, 8.649], [0.256, 5.11, 8.025], [3.447, 6.323, 11.349], [7.443, 6.074, 11.102], [3.306, 9.262, 6.159], [1.055, 9.117, 10.569], [5.026, 0.078, 9.547], [8.444, 2.309, 6.212], [2.607, 6.227, 22.478], [1.414, 0.153, 16.593], [2.603, 0.978, 22.481], [5.977, 4.776, 18.907], [6.105, 8.668, 22.536], [8.197, 6.864, 16.518], [4.352, 1.018, 20.526], [0.651, 9.386, 12.104], [9.606, 4.856, 21.006], [4.355, 2.271, 22.11], [0.856, 7.52, 22.108], [10.155, 3.188, 15.846], [7.854, 7.52, 22.108], [9.868, 9.279, 14.497], [0.913, 0.921, 18.421], [0.536, 8.101, 17.864], [7.854, 1.02, 20.526], [0.855, 2.27, 22.109], [6.838, 2.444, 16.139], [2.606, 8.668, 22.54], [9.302, 5.41, 18.556], [0.857, 3.742, 20.72], [0.851, 1.019, 20.524], [2.605, 3.419, 22.538], [9.604, 6.224, 22.478], [7.852, 6.27, 20.523], [2.343, 9.116, 14.471], [8.24, 10.385, 14.618], [6.103, 6.227, 22.478], [9.605, 3.416, 22.531], [10.44, 2.447, 17.666], [2.607, 10.106, 21.011], [6.416, 7.726, 16.018], [6.105, 0.978, 22.481], [6.105, 4.856, 21.007], [7.227, 3.056, 12.542], [4.907, 2.444, 16.565], [10.169, 6.554, 17.116], [4.391, 9.168, 18.458], [7.855, 8.993, 20.72], [6.105, 10.107, 21.01], [9.606, 8.664, 22.532], [6.106, 3.418, 22.535], [7.821, 0.168, 18.296], [4.353, 6.268, 20.521], [4.057, 9.948, 16.656], [0.444, 4.864, 16.474], [9.681, -0.159, 18.855], [1.699, 2.724, 15.287], [4.355, 3.741, 20.721], [4.355, 7.518, 22.108], [7.475, 9.707, 16.508], [8.78, 1.536, 15.598], [7.855, 2.271, 22.109], [4.396, 5.933, 18.263], [7.499, 5.301, 17.763], [4.355, 8.991, 20.722], [2.548, 9.927, 18.887], [1.95, 8.717, 16.676], [3.273, 1.305, 16.367], [9.607, 10.106, 21.008], [0.859, 8.992, 20.722], [2.605, 4.856, 21.008], [7.854, 3.743, 20.719], [6.022, 10.189, 18.945], [8.022, 4.046, 16.304], [5.655, 5.753, 16.515], [2.581, 2.08, 18.088], [7.318, 1.964, 17.916], [9.605, 0.974, 22.481], [0.854, 6.267, 20.524], [1.716, 2.044, 12.454], [3.295, 7.548, 17.638], [3.572, 1.2, 14.33], [8.537, 2.191, 9.779], [5.344, 7.216, 14.321], [4.132, 2.609, 19.071], [0.845, 8.316, 13.833], [1.504, 3.841, 18.004], [6.932, 8.86, 14.184], [6.522, 1.329, 14.356], [3.679, 10.042, 13.471], [5.805, 7.734, 18.004], [2.906, 4.832, 18.773], [0.218, 0.804, 12.366], [2.751, 2.793, 13.706], [0.851, 7.312, 15.472], [4.764, 5.397, 14.442]]}, "run_times": ["melt and quench of 2 cells with the learned potential PET-MAD, 64 runs (160 atoms): 2,686 to 5,239 s each on 4 vCPUs (AMD EPYC, Intel Xeon).", "r²SCAN relaxation, 127 runs (160 atoms): 99 to 911 s each on 16 vCPUs (AMD EPYC, Intel Xeon).", "HSE06 single point, 3 runs (160 atoms): 622 to 738 s each on 16 vCPUs (Intel Xeon)."]}